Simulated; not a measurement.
{"formula": "Cs2RbGe2Br7", "space_group": "C2/m", "property": "relaxed structure and formation energy", "method": {"name": "r²SCAN+rVV10", "program": "dft"}, "notes": ["A learned potential took the relaxation's first steps, and DFT finished it. No distortion of lower symmetry was looked for, except any that an order of spins or orbitals brings, so the crystal may be unstable against one.", "The hull is built from a list of measured and predicted phases of these elements, in the same method. Most of those were relaxed by a learned potential and then loosely by DFT, which in a few left the potential's cell as it was.", "A label such as Br1 counts that element's sites, in the structure's order.", "The formation energy is relative to bcc Cs, bcc Rb, diamond Ge and solid Br₂.", "Our list of phases has no other structure of this formula, so none was compared.", "The gap of a halide in r²SCAN+rVV10 is typically 25 to 35% too narrow, by our tests."], "structure": {"cell": {"a": 7.816, "b": 7.761, "c": 14.751, "beta": 104.49}, "sites": [["Cs", "4i", 0.179, 0, 0.3608], ["Rb", "2a", 0, 0, 0], ["Ge", "4i", 0.388, 0, 0.8049], ["Br", "2b", 0, 0.5, 0], ["Br", "4i", 0.3012, 0, 0.611], ["Br", "8j", 0.1673, 0.2425, 0.8144]], "relaxed_in": "r²SCAN+rVV10", "before_relaxation": {"source": "a calculated one from the Alexandria database", "space_group": "C2/m", "cell": {"a": 8.059, "b": 7.943, "c": 15.09, "beta": 104.82}, "sites": [["Cs", "4i", 0.1777, 0, 0.3617], ["Rb", "2a", 0, 0, 0], ["Ge", "4i", 0.385, 0, 0.8048], ["Br", "2b", 0, 0.5, 0], ["Br", "4i", 0.3013, 0, 0.6133], ["Br", "8j", 0.1696, 0.2419, 0.8125]]}}, "values": {"formation_energy_eV_per_atom": -1.342, "energy_above_hull_meV_per_atom": 22, "cohesive_energy_eV_per_atom": 3.08, "band_gap_eV": 1.4, "gap_is_direct": true, "least_direct_gap_eV": 1.4, "density_g_per_cm3": 4.05, "volume_Å3_per_atom": 36.1, "magnetic_order": "none", "dimensions_of_bonding": 3, "is_polar": false, "nearest_neighbours_Å": {"Ge–Br": 2.58, "Cs–Br": 3.57, "Rb–Br": 3.81}, "neighbours": {"Cs": "9 Br at 3.57 to 3.98 Å", "Rb": "12 Br at 3.81 to 3.91 Å [RbBr₁₂ cuboctahedron]", "Ge": "6 Br at 2.58 to 2.94 Å [GeBr₆ octahedron, uneven bonds, angles 85 to 94°]", "Br1": "2 Ge at 2.79 Å (180° apart) and 4 Rb (2 at 3.88 and 2 at 3.91 Å)", "Br2": "1 Ge at 2.77 Å and 5 Cs at 3.57 to 3.98 Å", "Br3": "2 Ge at 2.58 and 2.94 Å (173° apart), 2 Cs at 3.70 and 3.75 Å and 2 Rb at 3.81 and 3.83 Å"}, "lowest_mixture_of_other_formulas": [{"formula": "CsGeBr3", "space_group": "R3m", "share_of_atoms": 0.833, "formation_energy_eV_per_atom": -1.239, "structure_is_from": "the Materials Project"}, {"formula": "RbBr", "space_group": "Pm-3m", "share_of_atoms": 0.167, "formation_energy_eV_per_atom": -1.985, "structure_is_from": "the Materials Project"}], "energy_above_that_mixture_meV_per_atom": 22}, "notes_on_the_results": {"notes": ["Through its 6 Br, Ge shares corners with 5 Ge (Ge–Br–Ge 173 to 180°). That count leaves out Cs and Rb.", "The RbBr in the mixture lies 3 meV per atom below its usual form, which is in space group Fm-3m (COD 9009737).", "No moments survive from a start with parallel spins.", "The band gap is direct, at the zone-boundary point k = (0, 1, 0). Here k is in the reciprocal axes of the conventional cell."], "on_the_method": {"known_error": "On compounds with a large volume per atom in our tests, it missed measured formation enthalpies by 0.06 eV per atom and volumes by 1.7% on average. Its competing phases and elements may have used any of our builds. Put on one zero, their energies agreed within 0.13 meV per atom in nine of ten, but about one magnetic run in fifty ended in another state."}}, "run_times": {"relaxation_and_ground_state": ["The learned potential PET-MAD, first guess at the structure, which DFT may not use (12 atoms): 13 s on 4 vCPUs (Intel Xeon).", "r²SCAN+rVV10 single point (12 atoms, 24 k-points, spin-polarised): 19 s on 4 vCPUs (Intel Xeon).", "r²SCAN+rVV10 relaxation, 2 runs (12 atoms): 13 s (24 k-points, 10 steps) and 15 s (96 k-points, 2 steps) on 16 vCPUs (Intel Xeon).", "r²SCAN+rVV10 single point with band energies, 3 runs (12 atoms, 24 k-points): from 7 s (bands at 22 k-points) to 19 s (bands at 78 k-points) on 16 vCPUs (Intel Xeon), summing to 33 s.", "Together these used 18 vCPU-minutes."]}}